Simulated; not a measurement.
{"formula": "NbVO5", "space_group": "Pnma", "property": "elastic stiffness", "method": {"name": "r²SCAN, from the stresses under strains of about 1% with the atoms relaxed, at 0 K", "program": "dft", "known_error": "In our tests of r²SCAN on semiconductors and insulators without moments, the bulk modulus was typically 6% from the measured one (167 crystals), and the shear modulus 4%, mostly too high (57)."}, "notes": ["The constants are the independent ones, in Voigt's notation, with x along a and y in the plane of a and b.", "The first three moduli are a polycrystal's, as Hill's means of Reuss's and Voigt's bounds, and they give the sound speeds and the Debye temperature. The hydrostatic bulk modulus is a single crystal's, in the limit of zero pressure. The minimum conductivity is Cahill's estimate of what vibrations alone would carry in the same solid fully disordered, at high temperature, and isn't the crystal's.", "An elastically stable crystal can still have unstable vibrations.", "The remaining notes are on the crystal's structure and ground state.", "In our tests on thirteen oxides of pentavalent V, the gap in r²SCAN was from 13% narrower than the measured one to 30% wider, and more often wider."], "values": {"bulk_modulus_GPa": 115, "shear_modulus_GPa": 43.1, "young_modulus_GPa": 115, "poisson_ratio": 0.33, "elastically_stable": true, "elastic_constants_GPa": {"C11": 184, "C12": 79.9, "C13": 90.3, "C22": 186, "C23": 86.9, "C33": 151, "C44": 61.0, "C55": 39.8, "C66": 32.8}, "density_g_per_cm3": 3.22, "hydrostatic_bulk_modulus_GPa": 114, "bulk_modulus_bounds_GPa": [114, 115], "shear_modulus_bounds_GPa": [41.8, 44.3], "universal_anisotropy_index": 0.3, "bulk_over_shear_modulus": 2.66, "young_moduli_along_x_y_z_GPa": [124, 130, 91.5], "linear_compressibilities_along_x_y_z_per_TPa": [2.53, 2.61, 3.61], "longitudinal_sound_speed_km_per_s": 7.31, "transverse_sound_speed_km_per_s": 3.66, "mean_sound_speed_km_per_s": 4.1, "debye_temperature_K": 480, "minimum_lattice_thermal_conductivity_W_per_m_K": 1.3}, "structure": {"cell": {"a": 11.902, "b": 5.557, "c": 6.981}, "sites": [["Nb", "4c", 0.0588, 0.25, 0.1564], ["V", "4c", 0.346, 0.25, 0.9706], ["O", "4a", 0, 0, 0], ["O", "4c", 0.2045, 0.25, 0.0285], ["O", "4c", 0.4233, 0.25, 0.1776], ["O", "8d", 0.1237, 0.5011, 0.3426]], "relaxed_in": "r²SCAN", "starting_structure": "a calculated one from the Materials Cloud three-dimensional crystals database, as copied in the data set Massive Atomic Diversity"}, "ground_state": {"method": "r²SCAN", "program": "dft", "energy_above_hull_meV_per_atom": 0, "magnetic_order": "none"}, "run_times": {"this_property": ["r²SCAN relaxation in a fixed cell for the elastic constants, 7 runs (28 atoms, 48 k-points): from 47 s (5 steps) to 1.8 min (7 steps) on 16 vCPUs, summing to 8.2 min."]}}